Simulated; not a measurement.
{"series": "Loss of thf from Cu(thf)Z as a neutral molecule, in the gas", "what_changes": "the ligand Z, which stays", "about": "These values are gathered from the members' own records, and the series may have further members that aren't given here. A pair of members is compared in the methods that have both. The methods disagree on it if two put it in opposite orders, each by more than any stated margin, and it's otherwise too close to tell if one is within that margin. Signs are counted likewise. A percentage is null where the mean size is within the margin. Agreement between methods doesn't show that they're right.", "quantities": [{"quantity": "the reaction's enthalpy at 298 K, in kJ/mol", "methods_and_checks": ["Single points, in Gaussian bases, on PBE0-D3(BJ) structures, with shared vibrational and spin–orbit terms. CCSD(T) is in a triple-zeta basis, with MP2's correction to quadruple zeta. A member may never have been made. The check that follows covers only the members that are marked as within it. On 25 measured binding enthalpies of neutral ligands (mostly CO on transition metals, and amines and ethers on group 13), ωB97M-V is off by a mean of 13 kJ/mol (12%), and misses the marks that were set beforehand."], "members": [{"member": "CuCp(thf) (Z = Cp)", "note": "It's within the check.", "ωB97M-V": 100.2, "PBE0-D3(BJ)": 106.2, "r²SCAN-D4": 127.9, "ωB97M(2)": 115.7, "CCSD(T)": 119.2}, {"member": "CuCl(thf) (Z = Cl)", "note": "It's within the check. ωB97M-V's reaction energy is 29 kJ/mol below CCSD(T)'s 167 (both electronic), so the main value is unsure.", "ωB97M-V": 130.9, "PBE0-D3(BJ)": 131.6, "r²SCAN-D4": 151.5, "ωB97M(2)": 154.4, "CCSD(T)": 160.4}, {"member": "Cu(acac)(thf) (Z = acac, acetylacetonato)", "note": "It's within the check.", "ωB97M-V": 81.3, "PBE0-D3(BJ)": 79.3, "r²SCAN-D4": 90.7, "ωB97M(2)": 90.6, "CCSD(T)": 92.7}, {"member": "Cu(hfac)(thf) (Z = hfac, hexafluoroacetylacetonato)", "note": "It's within the check.", "ωB97M-V": 103.8, "PBE0-D3(BJ)": 102.3, "r²SCAN-D4": 116.2, "ωB97M(2)": 115.8, "CCSD(T)": 115.8}, {"member": "Cu(nacnac)(thf) (Z = nacnac, N,N'-dimethyl-2,4-pentanediiminato)", "note": "It's within the check.", "ωB97M-V": 46.9, "PBE0-D3(BJ)": 42.3, "r²SCAN-D4": 47.7, "ωB97M(2)": 47.8, "CCSD(T)": 51.2}], "agreement": {"margin": 4.0, "all methods": {"on_each_member's_sign": {"agree": 5, "disagree": 0}, "on_each_pair's_order": {"agree": 9, "disagree": 0, "too_close_to_tell": 1}}, "PBE0-D3(BJ) against ωB97M-V": {"on_each_member's_sign": {"agree": 5, "disagree": 0}, "on_each_pair's_order": {"agree": 9, "disagree": 0, "too_close_to_tell": 1}, "mean_difference": -0.28, "mean_absolute_difference_as_percent_of_the_mean_size": 3.2, "mean_absolute_difference_in_changes_between_members_as_percent_of_their_mean_size": 12.5}, "r²SCAN-D4 against ωB97M-V": {"on_each_member's_sign": {"agree": 5, "disagree": 0}, "on_each_pair's_order": {"agree": 9, "disagree": 0, "too_close_to_tell": 1}, "mean_difference": 14.2, "mean_absolute_difference_as_percent_of_the_mean_size": 15.3, "mean_absolute_difference_in_changes_between_members_as_percent_of_their_mean_size": 34.1}, "ωB97M(2) against ωB97M-V": {"on_each_member's_sign": {"agree": 5, "disagree": 0}, "on_each_pair's_order": {"agree": 9, "disagree": 0, "too_close_to_tell": 1}, "mean_difference": 12.2, "mean_absolute_difference_as_percent_of_the_mean_size": 13.2, "mean_absolute_difference_in_changes_between_members_as_percent_of_their_mean_size": 27.0}, "CCSD(T) against ωB97M-V": {"on_each_member's_sign": {"agree": 5, "disagree": 0}, "on_each_pair's_order": {"agree": 9, "disagree": 0, "too_close_to_tell": 1}, "mean_difference": 15.2, "mean_absolute_difference_as_percent_of_the_mean_size": 16.5, "mean_absolute_difference_in_changes_between_members_as_percent_of_their_mean_size": 30.4}}}, {"quantity": "the length of the bond that breaks, in Å", "methods_and_checks": ["Relaxed in PBE0-D3(BJ), in the DFT code. On 33 measured gas-phase bond lengths, PBE0-D3(BJ) is off by a mean of 0.009 Å (0.5%), and passes the marks that were set beforehand."], "members": [{"member": "CuCp(thf) (Z = Cp)", "PBE0-D3(BJ)": 1.944}, {"member": "CuCl(thf) (Z = Cl)", "PBE0-D3(BJ)": 1.907}, {"member": "Cu(acac)(thf) (Z = acac, acetylacetonato)", "PBE0-D3(BJ)": 1.939}, {"member": "Cu(hfac)(thf) (Z = hfac, hexafluoroacetylacetonato)", "PBE0-D3(BJ)": 1.915}, {"member": "Cu(nacnac)(thf) (Z = nacnac, N,N'-dimethyl-2,4-pentanediiminato)", "PBE0-D3(BJ)": 2.113}]}]}